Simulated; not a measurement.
{"material": "P6₃/mmc Ru(0001) on Pm-3m PdCu₃(111)", "family": "joints between two conductors", "design": {"substrate": "PdCu3", "film": "Ru", "fit": 1}, "method": "One abrupt interface between two stoichiometric slabs in vacuum, at 0 K, with the film strained to the substrate. Each crystal was relaxed beforehand in r²SCAN+rVV10 in VASP. The learned potential PET-MAD ranked its faces and endings, and with D3 chose the arrangement, and but for a ferromagnet set the film's thinning and inner displacements and each slab's far face, which DFT holds as they are. r²SCAN+rVV10 in our DFT code (PAW, 480 eV, dipole correction) relaxed up to 6 Å on each side of the interface, and the same atoms of each slab alone, for up to three pairs of endings. The values are those of the pair with the highest work of separation less what its two cuts cost in the potential.", "check_against_measurements": {"summary": "The works were compared with published values for 30 pairs. The 6 pairs of solid elements, whose values rest on estimated surface energies, were 0.27 J/m² off (root mean square), but the 24 of a metal on a carbide, nitride or boride, mostly measured as liquid drops and then raised by 28% (the median by which the solid metals' calculated surface energies exceed their liquids' measured surface tensions), were 1.3 J/m² too high on average, and their differences hardly beat predicting none (1.15 against 1.26 J/m²). The work functions of 41 faces, nearly all of elements, were 0.31 eV off, and 0.11 eV too low on average. Works between other compounds, and the distance, are unchecked. About a fifth of the library was added after this comparison: most of its magnets, ordered alloys and semimetals, every crystal of over 24 atoms, and those with Pr, Nd or a noble gas.", "properties": {"work of separation": {"bar": "missed, with an error in a change of 1.18 J/m², against a bar of 0.45 and 1.44 for predicting no change", "least_change_taken_as_resolved": "1.45 J/m²"}, "contact potential": {"bar": "missed, with an error in a change of 0.41 eV, against a bar of 0.30 and 0.82 for predicting no change", "least_change_taken_as_resolved": "0.45 eV"}}}, "warnings": ["Nothing tests whether the two crystals would react, or whether this interface could be grown. Other faces, endings or oxygen contents can give very different values."], "substrate": {"formula": "PdCu3", "space_group": "Pm-3m", "lattice_lengths_A": [3.665, 3.665, 3.665], "face": "(111)", "cells_in_the_ending": 1, "outer_planes_before_relaxing": "PdCu₃, PdCu₃ at 2.1 Å", "bare_work_function_eV": 4.92}, "film": {"formula": "Ru", "space_group": "P6_3/mmc", "lattice_lengths_A": [2.699, 2.699, 4.267], "face": "(0001)", "cells_in_the_ending": 1, "outer_planes_before_relaxing": "Ru, Ru at 2.1 Å", "bare_work_function_eV": 5.27}, "fit": "4 cells of Ru(0001) on 1 of PdCu₃(111), with [2-1-10] along [10-1], in 23.3 Å² and 48 atoms; the film is strained by −4.0% and −4.0% in the plane and +1.9% along its normal", "values": {"work_of_separation_J_per_m2": 4.32, "shortest_distance_across_A": 2.66, "contact_potential_eV": 0.35}, "standard_errors": {}, "definitions": {"work_of_separation_J_per_m2": "The energy to part the interface into two relaxed slabs, with the film still strained.", "shortest_distance_across_A": "The shortest distance between an atom of the substrate and one of the film.", "contact_potential_eV": "The film's work function less the substrate's, on the bare faces that join."}, "search": ["the learned potential PET-MAD, with D3's dispersion, relaxed 32 placings, and has a work of separation of 4.57 J/m² for this one", "PdCu₃ ends, before relaxing and in one cell of its face, in PdCu₃, PdCu₃ at 2.1 Å", "Ru ends, before relaxing and in one cell of its face, in Ru, Ru at 2.1 Å"], "other_endings": [], "bonding": "shortest distance across 2.66 Å (Ru–Cu, the film's atom first); contacts within 1.17 times their covalent radii and 0.7 Å of both atoms' shortest: Ru–Cu 38.7 per nm² at 2.66–2.67 Å, Ru–Pd 12.9 per nm² at 2.71 Å", "structure": {"cell_A": [[5.183, 0.0, 0.0], [-2.592, 4.489, 0.0], [0.0, 0.0, 38.4]], "symbols": "Pd Cu Cu Cu Pd Cu Cu Cu Pd Cu Cu Cu Pd Cu Cu Cu Pd Cu Cu Cu Pd Cu Cu Cu Ru Ru Ru Ru Ru Ru Ru Ru Ru Ru Ru Ru Ru Ru Ru Ru Ru Ru Ru Ru Ru Ru Ru Ru", "substrate_atoms": 24, "positions_from_the_learned_potential_A": [[2.59, 1.5, 7.47], [-1.32, 3.76, 7.52], [-0.0, 1.47, 7.52], [1.32, 3.76, 7.52], [-0.0, 3.0, 9.59], [3.88, 0.76, 9.59], [2.59, 2.99, 9.59], [1.3, 0.76, 9.59], [0.0, 0.0, 11.68], [1.29, 2.25, 11.69], [-0.0, 4.49, 11.69], [-1.3, 2.25, 11.68], [2.59, 1.5, 13.77], [-1.3, 3.74, 13.78], [0.0, 1.49, 13.78], [1.29, 3.74, 13.78], [0.0, 2.99, 15.89], [3.88, 0.75, 15.86], [2.59, 2.99, 15.86], [1.31, 0.75, 15.86], [0.0, 0.0, 17.92], [1.31, 2.24, 17.98], [2.59, 0.02, 17.98], [3.87, 2.23, 17.98], [-1.29, 2.24, 30.93], [2.6, 1.5, 28.82], [-1.29, 2.24, 26.64], [2.59, 1.5, 24.49], [-1.29, 2.24, 22.3], [2.59, 1.5, 20.18], [1.3, 2.24, 30.93], [0.0, 1.5, 28.82], [1.3, 2.24, 26.64], [0.0, 1.5, 24.48], [1.3, 2.24, 22.3], [0.0, 1.5, 20.19], [-2.59, 4.49, 30.93], [1.3, 3.74, 28.82], [-2.59, 4.49, 26.64], [1.3, 3.74, 24.48], [-2.59, 4.49, 22.3], [1.29, 3.74, 20.19], [0.0, 4.49, 30.93], [-1.29, 3.74, 28.82], [0.0, 4.49, 26.64], [-1.29, 3.74, 24.48], [0.0, 4.49, 22.3], [-1.29, 3.74, 20.19]], "relaxed_positions_A": [[2.59, 1.5, 7.47], [-1.32, 3.76, 7.52], [-0.0, 1.47, 7.52], [1.32, 3.76, 7.52], [-0.0, 3.0, 9.59], [3.88, 0.76, 9.59], [2.59, 2.99, 9.59], [1.3, 0.76, 9.59], [0.0, 0.0, 11.68], [1.29, 2.25, 11.69], [-0.0, 4.49, 11.69], [-1.3, 2.25, 11.68], [2.6, 1.5, 13.78], [-1.29, 3.74, 13.79], [0.0, 1.49, 13.79], [1.3, 3.74, 13.79], [0.01, 2.99, 15.9], [3.89, 0.75, 15.88], [2.6, 2.98, 15.88], [1.31, 0.74, 15.88], [0.01, -0.0, 17.96], [1.32, 2.23, 18.01], [2.6, 0.01, 18.01], [3.88, 2.23, 18.01], [-1.29, 2.24, 30.99], [2.6, 1.49, 28.88], [-1.29, 2.24, 26.7], [2.59, 1.5, 24.51], [-1.29, 2.24, 22.34], [2.6, 1.49, 20.22], [1.3, 2.24, 30.99], [0.01, 1.49, 28.88], [1.3, 2.24, 26.7], [-0.0, 1.5, 24.5], [1.3, 2.24, 22.34], [0.01, 1.5, 20.22], [-2.58, 4.49, 30.99], [1.3, 3.74, 28.88], [-2.59, 4.49, 26.7], [1.29, 3.74, 24.5], [-2.59, 4.49, 22.34], [1.3, 3.73, 20.22], [0.01, 4.49, 30.99], [-1.29, 3.74, 28.88], [0.01, 4.49, 26.7], [-1.3, 3.74, 24.5], [0.01, 4.49, 22.34], [-1.28, 3.73, 20.22]], "largest_force_eV_per_A": 0.006}, "run_times": ["structure search with the learned potential PET-MAD and D3 (48 atoms): 106 s on 16 vCPUs (AMD EPYC).", "r²SCAN+rVV10 relaxation of a slab in our DFT code, 3 runs (24 to 48 atoms): 18 to 106 s each on 16 vCPUs (AMD EPYC).", "r²SCAN+rVV10 single point of a slab in our DFT code, 3 runs (24 to 48 atoms): 31 to 229 s each on 16 vCPUs (AMD EPYC)."]}